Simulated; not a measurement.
{"formula": "CoIr2", "space_group": "Cmcm", "property": "magnetocrystalline anisotropy and orbital moments", "method": {"name": "r²SCAN with spin–orbit coupling, in the projected form, by second variation, summed by tetrahedra", "program": "dft", "known_error": "On 20 ferromagnetic metals in our tests, given their measured structures and orders, it had the measured easy direction for 16 and the anisotropy constant within a factor of two for 10, but another order can reverse its sign. r²SCAN has no unique form for spins that can tilt. On 60 random magnets with small cells, in the DFT code but with smearing, older PAW data and coarser k-meshes, the spin–orbit part in its multicollinear form, which we trust less, differed from the projected form's by a median of 21%, and had the other sign for 6. In the projected form, second variation came within 10% of self-consistent runs for 56 of the 58 of those that had both."}, "notes": ["With so heavy an element, second variation can be a third off a self-consistent result.", "The anisotropy is for 0 K, and includes the dipolar energy. We haven't tested the orbital moments against measurements.", "An element's sites are numbered as they come in the structure.", "The remaining notes are on the crystal's structure and ground state.", "r²SCAN puts the magnetic metals Cr, Fe and Co too low in energy beside many of their compounds, so one that has been made can seem unstable, most of all where that element is among its competing phases.", "r²SCAN can give a metal moments that are too large, or that the real one lacks, and can choose the wrong order."], "values": {"anisotropy_constant_MJ_per_m3": 0.56, "anisotropy_energy_meV_per_magnetic_atom": 0.14, "easy_axis": "[1 0.14 0]", "hard_axis": "[1 −0.78 0]", "direction_is_clear_of_the_k_point_error": false, "orbital_moments_μB": {"spins along [1 0.14 0]": {"Co": 0.079, "Ir1": 0.012, "Ir2": 0.012}, "spins along c": {"Co": 0.063, "Ir1": 0.0, "Ir2": 0.008}}}, "structure": {"cell": {"a": 3.738, "b": 11.285, "c": 3.768}, "sites": [["Co", "4c", 0, 0.0782, 0.25], ["Ir", "4c", 0, 0.417, 0.25], ["Ir", "4c", 0, 0.7531, 0.25]], "relaxed_in": "r²SCAN", "starting_structure": "a calculated one from the Alexandria database"}, "ground_state": {"method": "r²SCAN", "program": "dft", "energy_above_hull_meV_per_atom": 33, "magnetic_order": "antiferromagnetic"}, "notes_on_the_results": {"notes": ["In the calculated order, spins are parallel out to 2.58 Å, and opposed in all of the Co–Co pairs at 3.74 Å and in none at 3.77 Å. The real crystal's pattern can be another.", "Spin–orbit coupling is added to the collinear state by second variation. In r²SCAN the spin moments within atomic spheres are Co ±1.93, Ir2 ±0.10 μB.", "The easiest direction comes out as [1 0.14 0]. Spins along c cost 0.140 meV per magnetic atom more, and along [1 −0.78 0], the hardest, 1.342. The barrier between the first two is K = 0.56 MJ/m³, to within about 0.29 from the k-points and how they are summed. K is too near its error, so which direction is easier isn't settled. The order has less symmetry than the crystal, and this is for the domain whose spins are reversed by the shortest step along [1 −1 0] and kept by that along [110].", "In meV per magnetic atom, the energy along c less that along [1 0.14 0] is made of +0.029 from spin–orbit coupling in second variation with smearing, +0.144 from removing the smearing and −0.033 from the dipolar fields between the atoms (without a sample's shape). Half the change in each element's spin–orbit energy is Co +0.051, Ir +0.060. That splits what two elements cause together equally between them, and would add up to the first part if second order were exact. Here the shares add up to +0.111, which is far from it, so they are at best a rough guide to which element causes the anisotropy.", "Orbital moments are means over a site's atoms, projected on orthogonalised (Löwdin) atomic orbitals, in second variation, and positive where parallel to the atom's spin.", "The dipolar part is summed over the spin density of the run without spin–orbit coupling. It leaves out each atom's field on itself, taking an atom to be all the points that lie nearest to it.", "In its projected form, r²SCAN sees the spin density only along the direction that is being tested, so a tilt of the spins away from that direction has no exchange field.", "The finest k-mesh has 7,290 points. The directions' energies are summed on it by tetrahedra, which have no smearing but converge more slowly with the k-mesh. The density, the spin and orbital moments and the elements' shares have a Gaussian smearing of 0.1 eV. The PAW data and the cutoff, of 627 eV, are the defaults of the DFT code."]}, "run_times": {"this_property": ["r²SCAN single point (12 atoms, 270 k-points, spin-polarised): 25 s on 8 vCPUs (Intel Xeon).", "NumPy and SciPy, dipolar sum over the spin density: 4 s on 8 vCPUs (Intel Xeon).", "r²SCAN single point with force-theorem magnetic anisotropy, continued from the converged state, 2 runs (12 atoms, 270 k-points, spin-polarised): 6.7 min (2,160-point k-mesh for the non-self-consistent bands) and 18 min (7,290-point k-mesh for the non-self-consistent bands) on 8 vCPUs (Intel Xeon).", "Together these used 3.3 vCPU-hours."]}}